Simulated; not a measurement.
{"formula": "K4As2O7", "space_group": "C2/c", "property": "electric field gradients and quadrupole couplings", "method": {"name": "r²SCAN", "program": "dft", "known_error": "In our tests on 74 crystals, 83 quadrupole couplings of various elements lay typically 10% from the measured ones, and within 25% four times in five, though small ones can be far off."}, "notes": ["The gradients are for atoms at rest. Vzz is the tensor's principal value of largest size. A coupling is the size of eQVzz/h, for the isotope's tabulated quadrupole moment Q (Stone, IAEA, INDC(NDS)-0833, 2021). A site's number counts its element's sites in the structure's order.", "The remaining notes are on the crystal's structure and ground state.", "The gap in r²SCAN is typically 20 to 30% too narrow, by our tests."], "caution": "Some of these results are doubtful; see the notes after them.", "values": {"sites": {"K1": {"Vzz_1e21_V_per_m2": 2.03, "asymmetry": 0.92, "isotope": "39K", "quadrupole_coupling_size_MHz": 2.96, "highest_NQR_line_MHz": 1.68}, "K2": {"Vzz_1e21_V_per_m2": -1.52, "asymmetry": 0.96, "isotope": "39K", "quadrupole_coupling_size_MHz": 2.22, "highest_NQR_line_MHz": 1.27}, "As": {"Vzz_1e21_V_per_m2": 15.8, "asymmetry": 0.09, "Vzz_axis": "towards a neighbouring O", "isotope": "75As", "quadrupole_coupling_size_MHz": 119, "highest_NQR_line_MHz": 59.5}, "O1": {"Vzz_1e21_V_per_m2": 12.2, "asymmetry": 0.79, "isotope": "17O", "quadrupole_coupling_size_MHz": 7.53, "highest_NQR_line_MHz": 2.06}, "O2": {"Vzz_1e21_V_per_m2": 12.9, "asymmetry": 0.09, "isotope": "17O", "quadrupole_coupling_size_MHz": 8.01, "highest_NQR_line_MHz": 2.4}, "O3": {"Vzz_1e21_V_per_m2": 12.8, "asymmetry": 0.11, "isotope": "17O", "quadrupole_coupling_size_MHz": 7.94, "highest_NQR_line_MHz": 2.38}, "O4": {"Vzz_1e21_V_per_m2": 13.3, "asymmetry": 0.1, "isotope": "17O", "quadrupole_coupling_size_MHz": 8.23, "highest_NQR_line_MHz": 2.46}}}, "structure": {"cell": {"a": 6.489, "b": 11.19, "c": 13.191, "beta": 95.2}, "sites": [["K", "8f", 0.1551, 0.1927, 0.3751], ["K", "8f", 0.2025, 0.4667, 0.8998], ["As", "8f", 0.1455, 0.1358, 0.8545], ["O", "4e", 0, 0.9407, 0.25], ["O", "8f", 0.0277, 0.161, 0.5612], ["O", "8f", 0.1826, 0.4689, 0.1056], ["O", "8f", 0.2505, 0.2581, 0.8089]], "relaxed_in": "r²SCAN", "starting_structure": "a guess, made by putting other elements into another crystal's structure, and relaxing or resizing it with learned potentials"}, "ground_state": {"method": "r²SCAN", "program": "dft", "energy_above_hull_meV_per_atom": 0, "magnetic_order": "none"}, "notes_on_the_results": {"notes": ["Among the atoms of As, Vzz lies along 2 different directions.", "By Löwdin's projections, As's p orbital along the axis of Vzz holds 0.70 electrons, and the two across it 0.68 each on average. These counts move charge from anions to cations, so they compare only between sites with like neighbours, and to about 0.03 electron. In our tests an imbalance of under 0.2 electron followed the gradient poorly.", "Where the asymmetry is near 1, Vzz's sign and axis say little.", "The remaining notes are on the crystal's structure and ground state.", "Learned potentials relaxed some other structures of this formula and put them higher, and DFT didn't calculate them, so one may still be lower."]}, "run_times": {"this_property": ["r²SCAN single point with electric field gradients (26 atoms, 108 k-points): 21 s on 16 vCPUs (Intel Xeon).", "r²SCAN single point (26 atoms, 108 k-points): 33 s on 16 vCPUs (Intel Xeon).", "Together these used 14 vCPU-minutes."]}}